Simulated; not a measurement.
{"conductor": "Mo (bcc)", "grain_boundary": "asymmetric 52.2° boundary (3 -4 0)/(2 -11 10) (Σ75)", "guest": "N", "series": ["One N atom in each repeat of the asymmetric 52.2° boundary (3 -4 0)/(2 -11 10) (Σ75) of Mo (bcc)"], "method_of_the_energies": "Plane-wave PAW DFT in our DFT code, at 0 K, without vibrations or spin–orbit coupling. The periodic cell has 296 atoms, and two boundaries about 16 Å apart, which an inversion makes alike. r²SCAN relaxed its atoms (to 0.015 eV/Å, on a coarser mesh, and without the program's test for saddles) and its third vector. The energies are single points on a mesh of 14 k-points in the whole zone, in a single layer along the normal, with a Gaussian smearing of 0.15 eV extrapolated to none, and with the search for lower electronic states on. Those in PBEsol and RPBE are on r²SCAN's structures, scaled evenly to each method's own bulk volume. The plane waves fade out smoothly around 540 eV in r²SCAN, 510 eV in PBEsol and 510 eV in RPBE. The segregation energy is the cost of moving the guest to the boundary from the perfect crystal, so a negative one favours the boundary. In the perfect crystal the guest has the lowest of 2 forms that r²SCAN relaxed, in holes that a learned potential proposed or in an atom's place. That cell is fixed, and has 144 sites and 64 k-points. Any of the host's atoms that are gained or lost count at the bulk's energy. The clean boundary has the same cutoffs and k-points.", "method_of_the_resistance": "Landauer transmission at zero bias between two semi-infinite perfect crystals, from plane-wave PAW DFT in our DFT code, in r²SCAN, PBEsol and LAK (the meta-GGA of Lebeda, Aschebrock and Kümmel), all on one structure. The junction's potential comes from a slab of 437 atoms, with about 15 Å or more of each crystal, k-points that span 38 Å or more, a Gaussian smearing of 0.1 eV and no search for lower electronic states. Each crystal's potential comes from a bulk run of its own. The plane waves fade out smoothly around 540 eV in r²SCAN, 510 eV in PBEsol and 570 eV in LAK. The conductance per area, G, is averaged over the electrons' energies at 300 K, with the atoms at rest, and is summed over 32 inequivalent k-points in r²SCAN, on a fixed mesh of 10×6. With G₁ and G₂ the perfect crystals' ballistic conductances, the specific resistance is 1/G − (1/G₁ + 1/G₂)/2, a formula that takes the arriving electrons' directions to be randomised. 1 fΩ m² is 10⁻¹⁵ Ω m². The junction is one boundary of the periodic cell, cut midway to the next on each side, and not relaxed again. The program's second, refined self-consistent run was left out.", "structure_found_by": "The clean boundary is the lowest that r²SCAN relaxed after a search on learned potentials. The learned potential PET-MAD relaxed one N atom in each of 250 of the boundary's holes, which gave 147 unlike sites that lie within 4 Å of its plane and beside a disturbed atom. This series takes that potential's three lowest, and others spread evenly over its ranks. This one was number 76 from the lowest, and r²SCAN relaxed it, with no annealing. The guests repeat with the cell.", "tests": "For three lone O and C atoms at such boundaries in Ru and Cu, finer meshes at the boundary changed the segregation energy by at most 0.025 eV (2.5%). A finer sum over k-points, with 15 Å of each crystal in place of 11, changed the added resistance by at most 3% of itself. Thicker grains weren't tested with a guest. Without one, grains about 1.7 times as thick changed the resistance by 7% in MoSi2, by 4% in Cu and by under 2% in seven other conductors. On 15 ordered grain boundaries in 11 conductors, 25 Å of each crystal in the slab changed the resistance by at most 0.5%. As a second code, SIESTA with TBtrans repeated 21 of our smaller general boundaries and faults in PBEsol, on the same structures and by the same formula. Of those, 9 had guests, and all were drawn at random. Our DFT code's whole resistance differed from SIESTA's by a median 0.9%, and by at most 19%.", "lab_check": "We found no usable measurement of what a known amount of an impurity adds to a boundary's resistance. On elemental metals' clean boundaries this method missed its lab check, as in earlier studies, since real polycrystals resisted up to several times as much. These energies haven't been compared with measurements.", "geometry": {"chosen": "At random, from the boundaries with unlike planes on the two sides that fit a small periodic cell, are turned by over 15° and lie over 10° from a symmetric one, leaving out those near Σ3 to Σ11. It stands for a general boundary, but isn't a draw from a real film's.", "lower grain": {"plane": "(3 -4 0)", "along_x": "[0 0 -1]"}, "upper grain": {"plane": "(2 -11 10)", "along_x": "[-1 -2 -2]"}, "disorientation_deg": 52.2, "that_smallest_equivalent_rotation's_axis_from_the_boundary's_normal_deg": 90, "sigma": 75, "largest_strain_of_either_grain_in_the_plane_percent": 0.0, "r²SCAN_lattice_constants_A": [3.151, 3.151, 3.151]}, "guests_per_nm2": 0.67, "segregation_energy_eV": {"r²SCAN": -0.96, "PBEsol": -0.93, "RPBE": -0.89}, "resistance": {"r²SCAN": {"specific_resistance_fOhm_m2": 0.963, "conductance_per_fOhm_m2": 0.5517, "perfect_crystal's_ballistic_conductance_per_fOhm_m2": {"lower grain": 1.19, "upper grain": 1.17}, "percent_of_channels_reflected": {"lower grain": 53.5, "upper grain": 52.8}, "percent_that_must_reflect_for_want_of_a_channel_at_the_same_wavevector_of_this_cell": {"lower grain": 6.0, "upper grain": 4.0}, "change_in_the_resistance_on_every_other_k_point_percent": -0.4}, "PBEsol": {"specific_resistance_fOhm_m2": 0.924, "conductance_per_fOhm_m2": 0.5725, "perfect_crystal's_ballistic_conductance_per_fOhm_m2": {"lower grain": 1.22, "upper grain": 1.21}, "percent_of_channels_reflected": {"lower grain": 53.3, "upper grain": 52.6}, "percent_that_must_reflect_for_want_of_a_channel_at_the_same_wavevector_of_this_cell": {"lower grain": 5.0, "upper grain": 4.0}, "change_in_the_resistance_on_every_other_k_point_percent": 0.1}, "LAK": {"specific_resistance_fOhm_m2": 1.02, "conductance_per_fOhm_m2": 0.527, "perfect_crystal's_ballistic_conductance_per_fOhm_m2": {"lower grain": 1.15, "upper grain": 1.13}, "percent_of_channels_reflected": {"lower grain": 54.0, "upper grain": 53.3}, "percent_that_must_reflect_for_want_of_a_channel_at_the_same_wavevector_of_this_cell": {"lower grain": 6.0, "upper grain": 4.0}, "change_in_the_resistance_on_every_other_k_point_percent": -0.6}}, "its_range_across_methods_as_percent_of_their_mean": 9.6, "resistivity_that_one_such_boundary_across_a_line_every_10_nm_would_add_uOhm_cm": {"r²SCAN": 9.63, "PBEsol": 9.24, "LAK": 10.2}, "the_clean_boundary": {"r²SCAN_energy_J_m2": 2.03, "specific_resistance_fOhm_m2": {"r²SCAN": 0.945, "PBEsol": 0.906, "LAK": 0.999}}, "added_resistance": {"fOhm_m2": {"r²SCAN": 0.019, "PBEsol": 0.018, "LAK": 0.019}, "as_percent_of_the_clean": {"r²SCAN": 2.0, "PBEsol": 2.0, "LAK": 1.9}, "agreement": "Every method has the resistance rise.", "fOhm_m2_on_every_other_k_point": {"r²SCAN": 0.018, "PBEsol": 0.019, "LAK": 0.015}}, "the_boundary": {"about": "In r²SCAN, against the perfect crystal with as many atoms. An atom is disturbed if its dozen or so nearest neighbours lie, as a root mean square, over 0.27 Å from their places on either side. Those counts, the distances and the holes are of the host's atoms alone. A guest's neighbours reach to 1.25 times its shortest bond to another element, allowing for the atoms' sizes.", "guests": [{"height_over_the_boundary's_plane_A": -1.4, "neighbours_A": [["Mo", 1.95], ["Mo", 1.97], ["Mo", 2.12], ["Mo", 2.16], ["Mo", 2.27], ["Mo", 2.32]], "Voronoi_volume_A3": 9.7, "Bader_charge_e": -1.55}], "the_guest_in_the_bulk": {"sort": "an added atom", "neighbours_A": [["Mo", 1.94], ["Mo", 1.94], ["Mo", 2.18], ["Mo", 2.18], ["Mo", 2.18], ["Mo", 2.18]], "Voronoi_volume_A3": 9.2, "Bader_charge_e": -1.55}, "farthest_that_a_host_atom_moved_A": 0.4, "with_the_guests": {"repeat's_area_A2": 148.9, "excess_volume_A3_per_A2": 0.25, "disturbed_atoms_per_nm2": 30.9, "thickness_of_their_layer_A": 5.3, "change_in_pairs_within_3.8_A_per_nm2": {"Mo–Mo": -8.1}, "shortest_distances_A": {"Mo–Mo": {"here": 2.41, "in_the_bulk": 2.73}}, "roomiest_hole's_distance_to_its_atoms_A": {"here": 2.23, "in_the_bulk": 1.76}}, "clean": {"repeat's_area_A2": 148.9, "excess_volume_A3_per_A2": 0.23, "disturbed_atoms_per_nm2": 31.6, "thickness_of_their_layer_A": 5.2, "change_in_pairs_within_3.8_A_per_nm2": {"Mo–Mo": -7.4}, "shortest_distances_A": {"Mo–Mo": {"here": 2.39, "in_the_bulk": 2.73}}, "roomiest_hole's_distance_to_its_atoms_A": {"here": 2.23, "in_the_bulk": 1.76}}}, "structure": {"repeat_in_the_plane_A": [[9.4523, 0.0, 0.0], [-3.1508, 15.7539, 0.0]], "lower_crystal": {"fills_the_heights_below_A": -0.158, "vectors_A": [[-3.1508, 0.0, 0.0], [0.0, -15.7539, 0.0], [1.5754, -2.2055, 0.3151]], "atoms_A": [["Mo", 4.726, 7.877, 0.0]]}, "atoms_between_A": [["Mo", 1.575, 7.871, -0.002], ["Mo", -1.575, 7.877, 0.0], ["Mo", 4.726, 7.883, 0.002], ["Mo", 3.182, 5.677, 0.289], ["Mo", 0.033, 5.669, 0.293], ["Mo", 6.33, 5.673, 0.295], ["Mo", 1.617, 3.465, 0.587], ["Mo", 4.767, 3.467, 0.604], ["Mo", 7.917, 3.463, 0.606], ["Mo", 3.172, 1.254, 0.918], ["Mo", 0.015, 1.251, 0.927], ["Mo", 6.315, 1.25, 0.932], ["Mo", -1.594, 14.811, 1.264], ["Mo", 1.552, 14.81, 1.282], ["Mo", 4.699, 14.8, 1.302], ["Mo", -0.051, 12.618, 1.587], ["Mo", 6.248, 12.623, 1.607], ["Mo", 3.107, 12.61, 1.621], ["Mo", -1.622, 10.398, 1.889], ["Mo", 1.534, 10.389, 1.904], ["Mo", 4.682, 10.411, 1.919], ["Mo", 0.007, 8.173, 2.198], ["Mo", 6.291, 8.178, 2.211], ["Mo", 3.159, 8.178, 2.219], ["Mo", 7.923, 5.976, 2.515], ["Mo", 1.621, 5.971, 2.516], ["Mo", 4.769, 5.994, 2.524], ["Mo", 3.217, 3.814, 2.779], ["Mo", 0.063, 3.801, 2.787], ["Mo", 6.367, 3.806, 2.79], ["Mo", 1.623, 1.583, 3.069], ["Mo", 4.769, 1.572, 3.108], ["Mo", 7.907, 1.555, 3.113], ["Mo", -0.04, 15.112, 3.517], ["Mo", 6.261, 15.116, 3.519], ["Mo", 3.068, 15.115, 3.528], ["Mo", -1.664, 12.946, 3.796], ["Mo", 1.466, 12.941, 3.803], ["Mo", 4.628, 12.976, 3.894], ["Mo", -0.094, 10.733, 4.054], ["Mo", 6.217, 10.738, 4.079], ["Mo", 3.051, 10.692, 4.096], ["Mo", -1.598, 8.452, 4.339], ["Mo", 1.62, 8.422, 4.392], ["Mo", 4.713, 8.493, 4.439], ["Mo", 6.403, 6.251, 4.776], ["Mo", 3.247, 6.276, 4.784], ["Mo", 0.096, 6.232, 4.793], ["Mo", 4.874, 4.134, 5.002], ["Mo", 1.728, 4.113, 5.018], ["Mo", 8.025, 4.106, 5.023], ["Mo", 0.14, 1.919, 5.144], ["Mo", 3.287, 1.94, 5.16], ["Mo", 6.417, 1.919, 5.2], ["Mo", -1.665, 15.532, 5.695], ["Mo", 4.536, 15.402, 5.833], ["Mo", 1.371, 15.506, 6.005], ["Mo", 1.399, 10.897, 6.187], ["Mo", 2.524, 13.232, 6.192], ["N", 4.478, 13.271, 6.195], ["Mo", -0.265, 13.228, 6.204], ["Mo", -1.756, 11.003, 6.209], ["Mo", 4.565, 11.158, 6.211], ["Mo", 6.443, 13.434, 6.247], ["Mo", -0.082, 8.741, 6.323], ["Mo", 6.287, 8.73, 6.47], ["Mo", 3.216, 8.722, 6.668], ["Mo", 4.976, 6.555, 7.128], ["Mo", -1.308, 6.575, 7.2], ["Mo", 8.235, 1.833, 7.21], ["Mo", 3.493, 4.31, 7.23], ["Mo", 1.818, 6.379, 7.246], ["Mo", 0.306, 4.172, 7.26], ["Mo", 2.026, 1.945, 7.28], ["Mo", 6.682, 4.412, 7.294], ["Mo", 5.161, 2.213, 7.352], ["Mo", 1.123, 8.796, 8.406], ["Mo", 5.25, 10.179, 8.42], ["Mo", -1.55, 9.476, 8.438], ["Mo", 4.285, 13.236, 8.461], ["Mo", 2.671, 11.055, 8.466], ["Mo", 0.037, 11.713, 8.495], ["Mo", 6.887, 12.38, 8.553], ["Mo", -1.098, 14.722, 8.605], ["Mo", 1.528, 13.976, 8.661], ["Mo", 5.734, 15.424, 8.781], ["Mo", 6.209, 0.348, 8.957], ["Mo", 3.519, 1.063, 9.227], ["Mo", 0.758, 1.949, 9.408], ["Mo", 7.608, 2.74, 9.451], ["Mo", 2.327, 4.136, 9.55], ["Mo", 4.984, 3.42, 9.577], ["Mo", -0.285, 4.937, 9.657], ["Mo", 3.975, 6.321, 9.706], ["Mo", 6.549, 5.642, 9.712], ["Mo", 1.422, 6.981, 10.117], ["Mo", -1.164, 7.741, 10.206], ["Mo", 5.659, 8.446, 10.23], ["Mo", 3.113, 9.235, 10.408], ["Mo", 0.48, 10.033, 10.588], ["Mo", -2.152, 10.727, 10.643], ["Mo", 4.687, 11.486, 10.663], ["Mo", 2.066, 12.241, 10.76], ["Mo", -0.588, 12.96, 10.824], ["Mo", 6.242, 13.695, 10.879], ["Mo", 3.609, 14.415, 10.97], ["Mo", 0.946, 15.12, 11.117], ["Mo", 1.447, 0.101, 11.247], ["Mo", 8.238, 0.832, 11.351], ["Mo", 5.615, 1.564, 11.473], ["Mo", 2.964, 2.303, 11.603], ["Mo", 0.331, 3.062, 11.717], ["Mo", 7.155, 3.796, 11.798], ["Mo", 4.523, 4.537, 11.877], ["Mo", 1.922, 5.249, 12.002], ["Mo", -0.713, 5.984, 12.132], ["Mo", 6.131, 6.714, 12.2], ["Mo", 3.54, 7.461, 12.324], ["Mo", 0.927, 8.2, 12.483], ["Mo", -1.698, 8.94, 12.575], ["Mo", 5.161, 9.673, 12.67], ["Mo", 2.565, 10.426, 12.775], ["Mo", -0.075, 11.177, 12.88], ["Mo", 6.741, 11.913, 12.96], ["Mo", 4.127, 12.639, 13.045], ["Mo", 1.49, 13.37, 13.149], ["Mo", -1.155, 14.104, 13.245], ["Mo", 5.658, 14.827, 13.346], ["Mo", 3.021, 15.554, 13.459], ["Mo", 3.538, 0.534, 13.569], ["Mo", 0.891, 1.263, 13.679], ["Mo", 7.709, 1.996, 13.784], ["Mo", 5.082, 2.734, 13.893], ["Mo", 2.459, 3.469, 13.997], ["Mo", -0.173, 4.205, 14.104], ["Mo", 6.652, 4.94, 14.21], ["Mo", 4.046, 5.68, 14.309], ["Mo", 1.434, 6.413, 14.43], ["Mo", -1.192, 7.149, 14.538], ["Mo", 5.648, 7.892, 14.641], ["Mo", 3.044, 8.634, 14.754], ["Mo", 0.423, 9.375, 14.863], ["Mo", 7.248, 10.111, 14.971], ["Mo", 4.633, 10.851, 15.07], ["Mo", 2.013, 11.588, 15.173], ["Mo", -0.62, 12.322, 15.274], ["Mo", 6.201, 13.054, 15.374], ["Mo", 3.569, 13.786, 15.475], ["Mo", 0.933, 14.515, 15.579], ["Mo", -1.704, 15.244, 15.686]], "upper_crystal": {"fills_the_heights_above_A": 15.739, "vectors_A": [[-9.4523, 0.0, 0.0], [3.1508, -15.7539, 0.0], [-2.6256, 0.7352, 0.105]], "atoms_A": [["Mo", 1.447, -0.51, 15.686]]}}, "run_times": ["relaxations of the guest in the boundary's holes, on the learned potential PET-MAD (296 atoms): 1,207 s on 32 vCPUs (AMD EPYC).", "r²SCAN relaxation of the boundary with its guest, in our DFT code (296 atoms): 403 s on 32 vCPUs (Intel Xeon).", "r²SCAN single points of the grains' perfect crystals, in our DFT code, 2 runs (1 atoms): 7 to 11 s each on one H200.", "r²SCAN relaxation of the clean boundary, in our DFT code (294 atoms): 13 s on one H200.", "relaxations of the guest in the perfect crystal's holes, on the learned potential PET-MAD (145 atoms): 68 s on 32 vCPUs (AMD EPYC).", "r²SCAN relaxation of the guest in the perfect crystal, in our DFT code, 2 runs (144 to 145 atoms): 19 to 27 s each on one H200.", "r²SCAN single point of the perfect supercell, in our DFT code, 2 runs (144 atoms): 8 to 79 s each on one H200.", "r²SCAN single point of the guest in the perfect crystal, in our DFT code (145 atoms): 93 s on one H200.", "PBEsol relaxation of the bulk, in our DFT code (1 atoms): 7 s on 16 vCPUs (AMD EPYC).", "PBEsol single point of the guest in the perfect crystal, in our DFT code (145 atoms): 67 s on one H200.", "PBEsol single point of the perfect supercell, in our DFT code (144 atoms): 38 s on one H200.", "RPBE relaxation of the bulk, in our DFT code (1 atoms): 9 s on 16 vCPUs (AMD EPYC).", "RPBE single point of the guest in the perfect crystal, in our DFT code (145 atoms): 68 s on one H200.", "RPBE single point of the perfect supercell, in our DFT code (144 atoms): 38 s on one H200.", "r²SCAN single point of the bicrystal with its guests, in our DFT code (296 atoms): 188 s on one H100.", "PBEsol single point of the bicrystal with its guests, in our DFT code (296 atoms): 111 s on one H100.", "PBEsol single points of the grains' perfect crystals, in our DFT code (1 atoms): 12 s on one H200.", "RPBE single point of the bicrystal with its guests, in our DFT code (296 atoms): 105 s on one H100.", "RPBE single points of the grains' perfect crystals, in our DFT code (1 atoms): 12 s on one H200.", "r²SCAN single point of the bicrystal, in our DFT code (294 atoms): 154 s on one H200.", "PBEsol single point of the bicrystal, in our DFT code (294 atoms): 83 s on one H200.", "RPBE single point of the bicrystal, in our DFT code (294 atoms): 97 s on one H100.", "r²SCAN transmission in our DFT code (437 atoms): 932 s on one H100.", "PBEsol transmission in our DFT code (437 atoms): 821 s on one H100.", "LAK transmission in our DFT code (437 atoms): 1,059 s on one H100.", "r²SCAN transmission in our DFT code (436 atoms): 521 s on one H200.", "PBEsol transmission in our DFT code (436 atoms): 451 s on one H200.", "LAK transmission in our DFT code (436 atoms): 591 s on one H200.", "r²SCAN relaxation of the boundary with its guests taken out again, in our DFT code (294 atoms): 610 s on 32 vCPUs (Intel Xeon)."]}